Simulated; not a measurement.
{"molecule": "TaCl3(OH)", "what": "The cross section and rate for the ionisation of trichloro(hydroxo)tantalum by electrons, with its polarisability, in the gas", "formula": "HCl3OTa", "ligands": {"OH": "hydroxo"}, "about": "Each species is calculated as one molecule in vacuum, in its lowest form found. Molecules are chosen to fill series, and some have never been made.", "series": ["The ions of MCl3(OH), in the gas", "The ions of TaCl3X, in the gas", "The ions of TaClₙ(OH), in the gas", "The ions of TaCl₄₋ₙ(OH)ₙ, in the gas"], "method": {"structure": "The lowest form found of the neutral, a doublet, from starts that the learned potential OrbMol-v2 proposed. It was relaxed in ωB97X-D3(BJ), in PySCF.", "cross_section": "The binary-encounter-Bethe (BEB) model of Kim and Rudd (Phys. Rev. A 50, 3954), a formula with no fitted constant, on the binding and kinetic energies of Hartree–Fock orbitals from PySCF 2.15.1. Those are in def2-TZVP. The level with the largest share (95%) of the orbital that ωB97X-D3(BJ)'s ion lacks is moved to ωB97M-V's vertical ionisation energy, as is any that lies above that, and the others keep Hartree–Fock's energies, which are often too deep. The rates depend strongly on those levels, so they're rougher than the peak. It's the total over all the ions that a collision gives, but leaves out excitation followed by autoionisation. Orbitals of like energies are listed together. Atoms beyond Ne have that basis uncontracted, and SBKJC core potentials, after Huo and Kim (Chem. Phys. Lett. 319, 576). Ionisation from those cores is left out.", "on_G₀W₀'s_levels": "The same sum, on ωB97X-D3(BJ)'s orbitals in that basis, with their binding energies from PySCF's G₀W₀ (density-fitted, by analytic continuation), and with no level moved. Each estimates a band of the photoelectron spectrum, without spin–orbit coupling, though beyond about 20 eV a real band often breaks up into satellites. Levels that DFT puts deeper than 40 eV only keep DFT's energies, and are marked so. A level's make-up is Löwdin's, in the free atoms' orbitals. Each spin has levels of its own, which only roughly stand for the ion's multiplets.", "dipole_and_polarisability": "ωB97M-V without its VV10 term, in PySCF, with all electrons in x2c-TZVPPall and diffuse functions. The polarisability is the electronic part alone, from the dipole in small static fields."}, "checks_against_measurements": ["On 1 measured peak cross section of a transition metal's compound, BEB on Hartree–Fock's levels is off by 0.30 Å² (2.0%), but that is too few to judge. BEB on G₀W₀'s levels is off by 9.7%.", "The rates, and the cross sections away from the peak, aren't checked.", "On 23 measured first photoelectron bands of transition metals' compounds (mostly closed shells), G₀W₀ is off by a mean of 0.25 eV (2.6%) and at most 0.7 eV, which passes the limit of 5% that was set beforehand. Their deeper levels aren't checked.", "On 16 measured polarisabilities (of hydrides, halides, three metallocenes and OsO4), ωB97M-V is off by a mean of 0.31 Å³ (3.6%), which passes the limit of 6% that was set beforehand, as do its trends. It had no case like this one, so this counts as unchecked."], "vertical_ionisation_energy_eV": {"ωB97M-V": 7.58, "PBE0-D3(BJ)": 7.47, "r²SCAN-D4": 7.35, "B2GP-PLYP-D3(BJ)": 7.33, "CCSD(T)": 7.4}, "Hartree–Fock_orbitals_[binding_eV,kinetic_eV,electrons]": [[9.3, 42.1, 1, "moved to the ionisation energy"], [12.4, 24.4, 2], [12.8, 24.8, 3], [12.9, 26.7, 1], [13.4, 22.5, 2], [13.5, 23.1, 1], [13.9, 24.3, 2], [14.2, 26.1, 3], [14.6, 26.9, 2], [15.2, 24.6, 2], [15.6, 49.4, 1], [15.7, 54.0, 3], [20.2, 53.7, 2], [29.5, 15.7, 6], [36.7, 74.8, 2], [50.3, 47.0, 1], [51.8, 46.2, 3], [52.7, 46.0, 2], [90.7, 36.0, 2], [560.6, 794.4, 2]], "BEB_cross_section_Å²": {"8 eV": 0.0429, "10 eV": 0.261, "12 eV": 0.457, "15 eV": 1.63, "20 eV": 5.2, "30 eV": 9.93, "50 eV": 13.8, "70 eV": 14.7, "100 eV": 14.3, "200 eV": 11.4, "500 eV": 6.69, "1000 eV": 4.06}, "its_peak": {"eV": 75, "Å²": 14.7}, "BEB_rate_coefficient_for_Maxwellian_electrons_m³_per_s": {"kT = 2 eV": {"value": 3.8e-16, "with_the_methods'_highest_and_lowest_ionisation_energies": [3.8e-16, 4.3e-16]}, "kT = 3 eV": {"value": 2.8e-15, "with_the_methods'_highest_and_lowest_ionisation_energies": [2.8e-15, 3e-15]}, "kT = 5 eV": {"value": 1.8e-14, "with_the_methods'_highest_and_lowest_ionisation_energies": [1.8e-14, 1.9e-14]}, "kT = 10 eV": {"value": 9.9e-14, "with_the_methods'_highest_and_lowest_ionisation_energies": [9.9e-14, 1e-13]}}, "on_G₀W₀'s_levels": {"G₀W₀_levels_[binding_eV,kinetic_eV,electrons,make-up]": [[7.4, 41.7, 1, "62% Ta 5d, 25% Cl 3p"], [11.7, 25.0, 2, "98% Cl 3p"], [11.9, 25.1, 2, "96% Cl 3p"], [12.0, 29.4, 2, "86% Cl 3p"], [12.5, 23.9, 3, "89% Cl 3p"], [12.8, 23.7, 1, "78% Cl 3p"], [12.8, 28.2, 2, "80% Cl 3p"], [13.2, 26.3, 2, "79% Cl 3p"], [13.4, 29.4, 2, "76% Cl 3p"], [13.8, 51.5, 1, "69% O 2p"], [14.0, 25.7, 1, "77% Cl 3p"], [14.0, 34.0, 1, "55% Cl 3p, 22% O 2p"], [14.0, 44.8, 3, "56% O 2p, 23% Cl 3p"], [18.4, 55.1, 2, "69% O 2p"], [24.8, 15.8, 6, "90% Cl 3s"], [31.5, 75.5, 2, "74% O 2s"], [46.3, 46.5, 2, "98% Ta 5p", "DFT's"], [47.1, 46.1, 4, "97% Ta 5p", "DFT's"], [81.2, 36.5, 2, "98% Ta 5s", "DFT's"], [524.3, 793.8, 2, "100% O 1s", "DFT's"]], "BEB_cross_section_Å²": {"8 eV": 0.0671, "10 eV": 0.299, "12 eV": 0.547, "15 eV": 2.68, "20 eV": 6.8, "30 eV": 12.1, "50 eV": 16.2, "70 eV": 17.0, "100 eV": 16.4, "200 eV": 12.9, "500 eV": 7.48, "1000 eV": 4.52}, "its_peak": {"eV": 71, "Å²": 17.0}, "BEB_rate_coefficient_for_Maxwellian_electrons_m³_per_s": {"kT = 2 eV": 5.2e-16, "kT = 3 eV": 3.8e-15, "kT = 5 eV": 2.4e-14, "kT = 10 eV": 1.2e-13}, "agreement": "Its first level, at 7.40 eV, is 2% below ωB97M-V's vertical ionisation energy without its spin–orbit shift. Its peak is 16% above that on Hartree–Fock's levels, and its rate at kT = 3 eV is 37% above theirs."}, "in_ωB97M-V": {"dipole_moment_D": 2.8, "mean_polarisability_Å³": 13.3}, "atoms_in_ωB97X-D3(BJ)_Å": "Ta 0.000 0.000 0.000; Cl -1.142 1.729 -0.982; Cl -1.476 -0.589 1.654; Cl 1.928 0.213 1.223; O 0.588 -0.971 -1.489; H 0.472 -1.820 -1.916", "run_times": ["ωB97X-D3(BJ) relaxations of a neutral species, with its vibrations, and its single points in four functionals and with spin–orbit coupling, and its ions at that structure, its Hartree–Fock orbitals and its dipole in small fields, in PySCF (6 atoms): 878 s on 8 vCPUs (AMD EPYC).", "ωB97X-D3(BJ) single points of a neutral and its cation, with the neutral's Hartree–Fock orbitals and G0W0 levels, in PySCF (6 atoms): 70 s on 4 vCPUs (AMD EPYC)."]}